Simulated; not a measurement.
{"formula": "Ni3VSe2S2", "space_group": "Cmm2", "property": "magnetic ground state among collinear orders", "method": {"name": "r²SCAN", "program": "dft", "known_error": "On metals of V to Ni other than oxides and halides in our tests, it told rightly whether a magnet has a net moment or is an antiferromagnet in 82 of 96, made strong magnets' net moments 14% too large on average, and gave moments to 13 of 22 that have no magnetic order. Its competing phases and elements may have used any of our builds. Put on one zero, their energies agreed within 0.13 meV per atom in nine of ten, but about one magnetic run in fifty ended in another state."}, "notes": ["The moments are spins alone, and a site's is that within a sphere whose radius is about 0.4 of its atom's shortest bond.", "A label such as Ni1 counts that element's sites, in the structure's order.", "Moments that are too large can reverse the polarisation's sign, as they do in iron.", "In our tests r²SCAN made most magnetic metals' net moments too large, a few by over half. A weak moment can be several times too large, and even a large one may not be real.", "Without a U, r²SCAN can turn an insulating sulfide or selenide with moments into a metal, as r²SCAN did GaV₄S₈ in our tests, though most such metals had no gap in HSE06 either."], "caution": "Some of these results are doubtful; see the notes after them.", "values": {"magnetic_order": "ferromagnetic", "kind_of_order_is_decided_in_this_method": true, "net_moment_μB_per_formula_unit": 2.93, "magnetisation_T": 0.22, "site_moments_μB": {"Ni1": 0.74, "Ni2": 0.74, "Se": 0.1, "S": 0.09}, "spin_polarisation_at_fermi_level_percent": -66, "list_of_orders": [{"order": "parallel spins", "energy_meV_per_magnetic_atom": 0}, {"order": "spins opposed in none of the Ni1–Ni2 pairs at 3.68 Å, none of the Ni2–Ni2 pairs at 3.74 Å and all of the Ni1–Ni2 pairs at 3.86 Å", "energy_meV_per_magnetic_atom": 21}, {"order": "spins opposed in all of the Ni1–Ni2 pairs at 3.68 Å, none of the Ni2–Ni2 pairs at 3.74 Å and none of the Ni1–Ni2 pairs at 3.86 Å (0.3 to 0.7 μB on Ni)", "energy_meV_per_magnetic_atom": 22}]}, "structure": {"cell": {"a": 7.618, "b": 7.479, "c": 5.331}, "sites": [["Ni", "2a", 0, 0, 0], ["Ni", "4c", 0.25, 0.25, 0.4758], ["V", "2a", 0, 0, 0.4919], ["Se", "4e", 0, 0.2566, 0.741], ["S", "4d", 0.2342, 0, 0.2506]], "relaxed_in": "r²SCAN", "starting_structure": "a calculated one from the Open Quantum Materials Database"}, "ground_state": {"method": "r²SCAN", "program": "dft", "energy_above_hull_meV_per_atom": 21}, "notes_on_the_results": {"notes": ["By their coarse meshes of k-points, the list's energies can be several meV off.", "The polarisation is averaged over about 0.1 eV, and is negative since it favours the minority spin.", "This is the lowest state found from 14 collinear starts. The list's distances and energies, per Ni, are from rougher runs with fewer k-points, on the structure relaxed from parallel spins. With the two compared states relaxed and with the full k-points, the best other state lies 19.4 meV per Ni higher. The list leaves out further states, from +41 up.", "It isn't a half-metal: the majority spin has a gap of 1.19 eV, but the Fermi level lies 0.14 eV below it."]}}